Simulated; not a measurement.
{"formula": "LaPd2ZnAl", "space_group": "I-4m2", "property": "electric field gradients and quadrupole couplings", "method": {"name": "r²SCAN", "program": "our DFT code", "known_error": "In our tests on 74 crystals, 83 quadrupole couplings of various elements lay typically 10% from the measured ones, and within 25% four times in five, though small ones can be far off."}, "notes": ["The gradients are for atoms at rest. Vzz is the tensor's principal value of largest size. A coupling is the size of eQVzz/h, for the isotope's tabulated quadrupole moment Q (Stone, IAEA, INDC(NDS)-0833, 2021).", "The gradient at Pd is what is left of large parts that cancel. In our repeats of gradients over 0.3 × 10²¹ V/m² that passed our other checks, our DFT code's and VASP's sizes differed by over a quarter at 3 of 36 sites of Pd and 12 of 55 of Pt."], "caution": "Some of these results are doubtful; see the notes after them.", "structure": {"cell": {"a": 4.149, "c": 11.405}, "sites": [["La", "2a", 0, 0, 0], ["Pd", "4e", 0, 0, 0.3794], ["Zn", "2c", 0, 0.5, 0.25], ["Al", "2d", 0, 0.5, 0.75]], "relaxed_in": "r²SCAN", "starting_structure": "a calculated one from the Alexandria database"}, "values": {"sites": {"La": {"Vzz_1e21_V_per_m2": 6.99, "asymmetry": 0.0, "isotope": "139La", "quadrupole_coupling_size_MHz": 34.8, "highest_NQR_line_MHz": 7.46}, "Pd": {"Vzz_1e21_V_per_m2": -5.37, "asymmetry": 0.46, "isotope": "105Pd", "quadrupole_coupling_size_MHz": 85.7, "highest_NQR_line_MHz": 24.7}, "Zn": {"Vzz_1e21_V_per_m2": 0.91, "asymmetry": 0.0, "isotope": "67Zn", "quadrupole_coupling_size_MHz": 2.68, "highest_NQR_line_MHz": 0.804}, "Al": {"Vzz_1e21_V_per_m2": -1.23, "asymmetry": 0.0, "Vzz_axis": "along c", "isotope": "27Al", "quadrupole_coupling_size_MHz": 4.35, "highest_NQR_line_MHz": 1.3}}}, "ground_state": {"method": "r²SCAN", "program": "our DFT code", "energy_above_hull_meV_per_atom": 48, "magnetic_order": "none"}, "notes_on_the_results": {"notes": ["By Löwdin's projections, Al's p orbital along the axis of Vzz holds 0.82 electrons, and the two across it 0.81 each on average. These counts move charge from anions to cations, so they compare only between sites with like neighbours, and to about 0.03 electron. In our tests an imbalance of under 0.2 electron followed the gradient poorly.", "At La, Pd and Zn, a coarser mesh of k-points may change the gradient by up to a quarter, or by 0.04 × 10²¹ V/m² where it is small."]}, "run_times": {"this_property": ["Our DFT code, r²SCAN single point with electric field gradients, 2 runs (5 atoms): 39 s (1,944 k-points) and 75 s (4,000 k-points) on 4 vCPUs (Intel Xeon).", "Our DFT code, r²SCAN single point (5 atoms, 864 k-points): 32 s on 4 vCPUs (Intel Xeon).", "Together these used 9.7 vCPU-minutes."]}}